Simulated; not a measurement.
{"formula": "Lu2Mo3O12", "space_group": "C2/c", "property": "relaxed structure and formation energy", "method": {"name": "r²SCAN", "program": "dft", "known_error": "On oxides and halides in our tests, it missed measured formation enthalpies by 0.07 eV per atom and volumes by 1% on average. Its competing phases and elements may have used any of our builds. Put on one zero, their energies agreed within 0.13 meV per atom in nine of ten, but about one magnetic run in fifty ended in another state."}, "notes": ["A learned potential took the relaxation's first steps, and DFT finished it. No distortion of lower symmetry was looked for, except any that an order of spins or orbitals brings, so the crystal may be unstable against one.", "The hull is built from a list of measured and predicted phases of these elements, in the same method. Most of those were relaxed by a learned potential and then loosely by DFT, which in a few left the potential's cell as it was.", "In our tests the cohesive energies of 22 transition metals missed by 0.4 eV per atom on average, and a compound carries its elements' errors in proportion.", "A label such as Mo1 counts that element's sites, in the structure's order.", "The formation energy is relative to hcp Lu (ferromagnetic in r²SCAN, unlike the real metal; the moments lower that metal by about 25 meV per Lu atom), bcc Mo and O₂ molecules.", "In a wide-gap oxide of Ti, V, Nb, Ta, Mo or W, the gap in r²SCAN is typically 0 to 15% below the measured edge of absorption, by our tests."], "structure": {"cell": {"a": 7.421, "b": 11.173, "c": 11.193, "beta": 109.12}, "sites": [["Lu", "8f", 0.1669, 0.123, 0.0902], ["Mo", "4e", 0, 0.8716, 0.25], ["Mo", "8f", 0.1492, 0.388, 0.5594], ["O", "8f", 0.0569, 0.4613, 0.9159], ["O", "8f", 0.0515, 0.2809, 0.4439], ["O", "8f", 0.1299, 0.207, 0.8934], ["O", "8f", 0.133, 0.0463, 0.457], ["O", "8f", 0.1729, 0.0381, 0.7205], ["O", "8f", 0.2348, 0.313, 0.7067]], "relaxed_in": "r²SCAN", "before_relaxation": {"source": "a guess, made by putting other elements into another crystal's structure, and relaxing or resizing it with learned potentials", "space_group": "C2/c", "cell": {"a": 7.408, "b": 11.169, "c": 11.186, "beta": 109.21}, "sites": [["Lu", "8f", 0.1663, 0.1229, 0.0898], ["Mo", "4e", 0, 0.8737, 0.25], ["Mo", "8f", 0.1516, 0.3853, 0.5639], ["O", "8f", 0.0504, 0.4599, 0.9111], ["O", "8f", 0.0505, 0.2801, 0.446], ["O", "8f", 0.1279, 0.2062, 0.8931], ["O", "8f", 0.1347, 0.0452, 0.4564], ["O", "8f", 0.174, 0.0356, 0.7216], ["O", "8f", 0.2422, 0.3075, 0.7089]]}}, "values": {"formation_energy_eV_per_atom": -2.696, "energy_above_hull_meV_per_atom": 8, "cohesive_energy_eV_per_atom": 6.2, "band_gap_eV": 3.49, "gap_is_direct": false, "least_direct_gap_eV": 3.52, "density_g_per_cm3": 6.29, "volume_Å3_per_atom": 12.89, "magnetic_order": "none", "dimensions_of_bonding": 3, "is_polar": false, "nearest_neighbours_Å": {"Mo–O": 1.74, "Lu–O": 2.26}, "neighbours": {"Lu": "8 O at 2.26 to 2.39 Å [LuO₈ triangular dodecahedron]", "Mo1": "4 O (2 at 1.75 and 2 at 1.81 Å) [MoO₄ tetrahedron, angles 104 to 122°]", "Mo2": "5 O (4 at 1.74 to 1.84 and 1 at 2.27 Å) [2 more O at 2.91 to 2.92 Å]", "O1": "2 Mo at 1.83 and 2.27 Å and 1 Lu at 2.28 Å", "O2, O5 and O6": "1 Mo at 1.74 to 1.77 Å and 1 Lu at 2.26 to 2.34 Å", "O3 and O4": "1 Mo at 1.81 to 1.84 Å and 2 Lu at 2.28 to 2.39 Å"}, "shortest_distances_of_other_pairs_Å": {"Mo–Mo": 3.32, "Lu–Mo": 3.6, "Lu–Lu": 3.81}, "lowest_mixture_of_other_formulas": [{"formula": "Lu2Mo4O15", "space_group": "P2_1/c", "share_of_atoms": 0.824, "formation_energy_eV_per_atom": -2.585, "structure_is_from": "the Materials Project"}, {"formula": "Lu2MoO6", "space_group": "C2/c", "share_of_atoms": 0.176, "formation_energy_eV_per_atom": -3.163, "structure_is_from": "the Materials Project"}], "energy_above_that_mixture_meV_per_atom": -9}, "notes_on_the_results": {"notes": ["Through its 8 O, Lu shares edges with 2 Lu and 1 Mo, and corners with 7 Mo. Through its 4 O, Mo1 shares corners with 6 Lu. Through its 5 O, Mo2 shares edges with 1 Lu and 1 Mo, and corners with 4 Lu.", "The crystal lies 8 meV per atom above another structure of this formula, one from the Materials Project in space group Pbcn. That structure has a formation energy of −2.704 eV per atom and 19.9 Å³ per atom, and is listed with 68 atoms in its primitive cell. On its own mesh of k-points, that structure's gap is 4.4 eV in r²SCAN.", "The relaxed crystal is itself among the listed phases, one built by analogy with a form of Sm₂Mo₃O₁₂.", "No moments survive from a start with parallel spins.", "The band gap is indirect, from a point near k = (0.25, 0.99, 0.17) to Γ. The least direct gap lies at Γ. Here k is in the reciprocal axes of the conventional cell."]}, "run_times": {"relaxation_and_ground_state": ["The learned potential PET-MAD, first guess at the structure, which DFT may not use (34 atoms): 18 s on 4 vCPUs (AMD EPYC).", "r²SCAN single point, 2 runs (34 atoms): 12 s (24 k-points, spin-polarised) and 18 s (96 k-points) on 16 vCPUs (AMD EPYC).", "r²SCAN relaxation (34 atoms, 24 k-points, 8 steps): 18 s on 16 vCPUs (AMD EPYC).", "r²SCAN single point with band energies, 3 runs (34 atoms, 24 k-points): from 13 s (bands at 20 k-points) to 24 s (bands at 77 k-points) on 16 vCPUs (AMD EPYC), summing to 50 s.", "Together these used 27 vCPU-minutes."]}}